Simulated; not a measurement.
{"series": "Wet etching by water, with 2 further water molecules: Si–SiH₃, with H or SiH₃ on the centre", "what_changes": "the number of SiH₃ groups on the centre", "about": "These values are gathered from the members' own records, and the series may have further members that aren't given here. A pair of members is compared in the methods that have both. The methods disagree on it if two put it in opposite orders, each by more than any stated margin, and it's otherwise too close to tell if one is within that margin. Signs are counted likewise. A percentage is null where the mean size is within the margin. Agreement between methods doesn't show that they're right.", "quantities": [{"quantity": "the free-energy barrier at 25 °C, in kJ/mol, as the largest rise from the separate reactants, their complex or an intermediate", "methods_and_checks": ["Each cluster is a free molecule, whose name gives the bond that breaks after a dash, or as atoms 1 and 2 of its SMILES, and one step's rate isn't a film's etch rate. The functionals' values are def2-TZVPD single points by PySCF 2.15.1, in SMD water unless another continuum is named, on B3LYP-D4's structures, which a learned potential proposed, and with B3LYP-D4's vibrations. Any CCSD(T) is Psi4 1.11's DLPNO, with MP2's correction to the basis limit and ωB97M-V's solvation. The separate reactants are the cluster alone, and the etchant with its waters, each at 1 mol/L but for water, which is pure. Every method's barrier is along the path whose top is the lowest found by ωB97M-V, though it may start from a minimum beside that path, and every method's highest free energy is on that same path, which needn't be the lowest by the other methods. These calculations missed their check against measurements. ωB97M-V's barriers are 13 kJ/mol (17%) off on average for molecules in water, and order 49 of 53 clearly different pairs rightly, but its differences are about as far off as the measured ones are large. Against films' etch rates it's 27 kJ/mol (30%) off for Si, Ge and their compounds, and 44 (54%) too low for metals' oxides. It orders only 24 of 35 clear pairs of films rightly, and wrongly makes nitride faster than silica in dilute HF, and Ge slower than Si in H₂O₂."], "members": [{"member": "SiH₃–SiH₃", "note": "Direct.", "ωB97M-V": 145.6, "PBE0-D3(BJ)": 141.5, "r²SCAN-D4": 138.5, "LC-ωPBE-D3(BJ)": 160.6, "CCSD(T)": 160.6, "ωB97M-V in C-PCM": 155.6}, {"member": "SiH₂(SiH₃)–SiH₃", "note": "Direct.", "ωB97M-V": 151.3, "PBE0-D3(BJ)": 146.0, "r²SCAN-D4": 142.7, "LC-ωPBE-D3(BJ)": 163.8, "CCSD(T)": 168.1, "ωB97M-V in C-PCM": 161.7}, {"member": "SiH(SiH₃)₂–SiH₃", "note": "Direct.", "ωB97M-V": 151.9, "PBE0-D3(BJ)": 147.9, "r²SCAN-D4": 146.0, "LC-ωPBE-D3(BJ)": 166.1, "CCSD(T)": 169.2, "ωB97M-V in C-PCM": 161.8}], "agreement": {"margin": 4.0, "all methods": {"on_each_member's_sign": {"agree": 3, "disagree": 0}, "on_each_pair's_order": {"agree": 1, "disagree": 0, "too_close_to_tell": 2}}, "PBE0-D3(BJ) against ωB97M-V": {"on_each_member's_sign": {"agree": 3, "disagree": 0}, "on_each_pair's_order": {"agree": 2, "disagree": 0, "too_close_to_tell": 1}, "mean_difference": -4.47, "mean_absolute_difference_as_percent_of_the_mean_size": 3.0, "mean_absolute_difference_in_changes_between_members_as_percent_of_their_mean_size": 20.6}, "r²SCAN-D4 against ωB97M-V": {"on_each_member's_sign": {"agree": 3, "disagree": 0}, "on_each_pair's_order": {"agree": 2, "disagree": 0, "too_close_to_tell": 1}, "mean_difference": -7.2, "mean_absolute_difference_as_percent_of_the_mean_size": 4.8, "mean_absolute_difference_in_changes_between_members_as_percent_of_their_mean_size": 42.9}, "LC-ωPBE-D3(BJ) against ωB97M-V": {"on_each_member's_sign": {"agree": 3, "disagree": 0}, "on_each_pair's_order": {"agree": 1, "disagree": 0, "too_close_to_tell": 2}, "mean_difference": 13.9, "mean_absolute_difference_as_percent_of_the_mean_size": 9.3, "mean_absolute_difference_in_changes_between_members_as_percent_of_their_mean_size": 39.7}, "CCSD(T) against ωB97M-V": {"on_each_member's_sign": {"agree": 3, "disagree": 0}, "on_each_pair's_order": {"agree": 2, "disagree": 0, "too_close_to_tell": 1}, "mean_difference": 16.4, "mean_absolute_difference_as_percent_of_the_mean_size": 10.9, "mean_absolute_difference_in_changes_between_members_as_percent_of_their_mean_size": 36.5}, "ωB97M-V in C-PCM against ωB97M-V": {"on_each_member's_sign": {"agree": 3, "disagree": 0}, "on_each_pair's_order": {"agree": 2, "disagree": 0, "too_close_to_tell": 1}, "mean_difference": 10.1, "mean_absolute_difference_as_percent_of_the_mean_size": 6.8, "mean_absolute_difference_in_changes_between_members_as_percent_of_their_mean_size": 7.9}}}, {"quantity": "the path's highest free energy above the separate reactants at 25 °C, in kJ/mol", "methods_and_checks": ["Each cluster is a free molecule, whose name gives the bond that breaks after a dash, or as atoms 1 and 2 of its SMILES, and one step's rate isn't a film's etch rate. The functionals' values are def2-TZVPD single points by PySCF 2.15.1, in SMD water unless another continuum is named, on B3LYP-D4's structures, which a learned potential proposed, and with B3LYP-D4's vibrations. Any CCSD(T) is Psi4 1.11's DLPNO, with MP2's correction to the basis limit and ωB97M-V's solvation. The separate reactants are the cluster alone, and the etchant with its waters, each at 1 mol/L but for water, which is pure. Every method's barrier is along the path whose top is the lowest found by ωB97M-V, though it may start from a minimum beside that path, and every method's highest free energy is on that same path, which needn't be the lowest by the other methods. These calculations missed their check against measurements. ωB97M-V's barriers are 13 kJ/mol (17%) off on average for molecules in water, and order 49 of 53 clearly different pairs rightly, but its differences are about as far off as the measured ones are large. Against films' etch rates it's 27 kJ/mol (30%) off for Si, Ge and their compounds, and 44 (54%) too low for metals' oxides. It orders only 24 of 35 clear pairs of films rightly, and wrongly makes nitride faster than silica in dilute HF, and Ge slower than Si in H₂O₂."], "members": [{"member": "SiH₃–SiH₃", "ωB97M-V": 145.6, "PBE0-D3(BJ)": 141.5, "r²SCAN-D4": 138.5, "LC-ωPBE-D3(BJ)": 160.6, "CCSD(T)": 160.6, "ωB97M-V in C-PCM": 155.6}, {"member": "SiH₂(SiH₃)–SiH₃", "ωB97M-V": 151.3, "PBE0-D3(BJ)": 146.0, "r²SCAN-D4": 142.7, "LC-ωPBE-D3(BJ)": 163.8, "CCSD(T)": 168.1, "ωB97M-V in C-PCM": 161.7}, {"member": "SiH(SiH₃)₂–SiH₃", "ωB97M-V": 151.9, "PBE0-D3(BJ)": 147.9, "r²SCAN-D4": 146.0, "LC-ωPBE-D3(BJ)": 166.1, "CCSD(T)": 169.2, "ωB97M-V in C-PCM": 161.8}], "agreement": {"margin": 4.0, "all methods": {"on_each_member's_sign": {"agree": 3, "disagree": 0}, "on_each_pair's_order": {"agree": 1, "disagree": 0, "too_close_to_tell": 2}}, "PBE0-D3(BJ) against ωB97M-V": {"on_each_member's_sign": {"agree": 3, "disagree": 0}, "on_each_pair's_order": {"agree": 2, "disagree": 0, "too_close_to_tell": 1}, "mean_difference": -4.47, "mean_absolute_difference_as_percent_of_the_mean_size": 3.0, "mean_absolute_difference_in_changes_between_members_as_percent_of_their_mean_size": 20.6}, "r²SCAN-D4 against ωB97M-V": {"on_each_member's_sign": {"agree": 3, "disagree": 0}, "on_each_pair's_order": {"agree": 2, "disagree": 0, "too_close_to_tell": 1}, "mean_difference": -7.2, "mean_absolute_difference_as_percent_of_the_mean_size": 4.8, "mean_absolute_difference_in_changes_between_members_as_percent_of_their_mean_size": 42.9}, "LC-ωPBE-D3(BJ) against ωB97M-V": {"on_each_member's_sign": {"agree": 3, "disagree": 0}, "on_each_pair's_order": {"agree": 1, "disagree": 0, "too_close_to_tell": 2}, "mean_difference": 13.9, "mean_absolute_difference_as_percent_of_the_mean_size": 9.3, "mean_absolute_difference_in_changes_between_members_as_percent_of_their_mean_size": 39.7}, "CCSD(T) against ωB97M-V": {"on_each_member's_sign": {"agree": 3, "disagree": 0}, "on_each_pair's_order": {"agree": 2, "disagree": 0, "too_close_to_tell": 1}, "mean_difference": 16.4, "mean_absolute_difference_as_percent_of_the_mean_size": 10.9, "mean_absolute_difference_in_changes_between_members_as_percent_of_their_mean_size": 36.5}, "ωB97M-V in C-PCM against ωB97M-V": {"on_each_member's_sign": {"agree": 3, "disagree": 0}, "on_each_pair's_order": {"agree": 2, "disagree": 0, "too_close_to_tell": 1}, "mean_difference": 10.1, "mean_absolute_difference_as_percent_of_the_mean_size": 6.8, "mean_absolute_difference_in_changes_between_members_as_percent_of_their_mean_size": 7.9}}}, {"quantity": "the free energy of the whole reaction with the neutral reagent, between separate molecules with no explicit water at 25 °C, in kJ/mol", "methods_and_checks": ["Each cluster is a free molecule, whose name gives the bond that breaks after a dash, or as atoms 1 and 2 of its SMILES, and one step's rate isn't a film's etch rate. The functionals' values are def2-TZVPD single points by PySCF 2.15.1, in SMD water unless another continuum is named, on B3LYP-D4's structures, which a learned potential proposed, and with B3LYP-D4's vibrations. Any CCSD(T) is Psi4 1.11's DLPNO, with MP2's correction to the basis limit and ωB97M-V's solvation. The separate reactants are the cluster alone, and the etchant with its waters, each at 1 mol/L but for water, which is pure.", "Against eight measured equilibria, ωB97M-V's net reactions are 28 kJ/mol (109%) too favourable for the four in which HF replaces a borate's OH, and 6 (47%) off on average for the rest."], "members": [{"member": "SiH₃–SiH₃", "ωB97M-V": -83.8, "PBE0-D3(BJ)": -62.8, "r²SCAN-D4": -75.6, "LC-ωPBE-D3(BJ)": -70.0, "CCSD(T)": -78.4, "ωB97M-V in C-PCM": -87.9}, {"member": "SiH₂(SiH₃)–SiH₃", "ωB97M-V": -72.9, "PBE0-D3(BJ)": -51.1, "r²SCAN-D4": -63.9, "LC-ωPBE-D3(BJ)": -58.8, "CCSD(T)": -66.5, "ωB97M-V in C-PCM": -77.0}, {"member": "SiH(SiH₃)₂–SiH₃", "ωB97M-V": -60.4, "PBE0-D3(BJ)": -39.5, "r²SCAN-D4": -52.9, "LC-ωPBE-D3(BJ)": -45.9, "CCSD(T)": -53.1, "ωB97M-V in C-PCM": -64.4}], "agreement": {"margin": 4.0, "all methods": {"on_each_member's_sign": {"agree": 3, "disagree": 0}, "on_each_pair's_order": {"agree": 3, "disagree": 0}}, "PBE0-D3(BJ) against ωB97M-V": {"on_each_member's_sign": {"agree": 3, "disagree": 0}, "on_each_pair's_order": {"agree": 3, "disagree": 0}, "mean_difference": 21.2, "mean_absolute_difference_as_percent_of_the_mean_size": 29.3, "mean_absolute_difference_in_changes_between_members_as_percent_of_their_mean_size": 3.8}, "r²SCAN-D4 against ωB97M-V": {"on_each_member's_sign": {"agree": 3, "disagree": 0}, "on_each_pair's_order": {"agree": 3, "disagree": 0}, "mean_difference": 8.23, "mean_absolute_difference_as_percent_of_the_mean_size": 11.4, "mean_absolute_difference_in_changes_between_members_as_percent_of_their_mean_size": 6.4}, "LC-ωPBE-D3(BJ) against ωB97M-V": {"on_each_member's_sign": {"agree": 3, "disagree": 0}, "on_each_pair's_order": {"agree": 3, "disagree": 0}, "mean_difference": 14.1, "mean_absolute_difference_as_percent_of_the_mean_size": 19.5, "mean_absolute_difference_in_changes_between_members_as_percent_of_their_mean_size": 3.0}, "CCSD(T) against ωB97M-V": {"on_each_member's_sign": {"agree": 3, "disagree": 0}, "on_each_pair's_order": {"agree": 3, "disagree": 0}, "mean_difference": 6.37, "mean_absolute_difference_as_percent_of_the_mean_size": 8.8, "mean_absolute_difference_in_changes_between_members_as_percent_of_their_mean_size": 8.1}, "ωB97M-V in C-PCM against ωB97M-V": {"on_each_member's_sign": {"agree": 3, "disagree": 0}, "on_each_pair's_order": {"agree": 3, "disagree": 0}, "mean_difference": -4.07, "mean_absolute_difference_as_percent_of_the_mean_size": 5.6, "mean_absolute_difference_in_changes_between_members_as_percent_of_their_mean_size": 0.4}}}]}